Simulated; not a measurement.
{"kind": "the pinning of a ferroelectric domain wall by a point defect", "material": "HfO₂", "phase": "the polar orthorhombic phase (Pca2₁), with its long axis a, its polar and spacer layers of oxygen stacked along b, and its polar axis c. Its non-polar parent is taken as the cubic fluorite", "condition": "a bulk crystal strained across its polar axis, by −2% in both directions, with c relaxed, as in a film", "wall": "180° wall on (010), with the tetragonal pattern reversed and the polar layers in register, which is locally Pbca", "domains": "B is A under the operation (a,b,−c) about a cation's site of the cubic fluorite. The tetragonal pattern is the oxygen columns' alternating shift along a.", "route": "As the wall moves, the threefold oxygens pass through the cations' plane, into the next tetrahedron along c. A layer that is half switched shears towards the monoclinic phase, and isn't counted as a form of this wall.", "defect": "N in place of O, with a charge of −1", "site": "at (0.25, 0.75, 0.25) of the non-polar parent's cell. The oxygen's site has 3 cation neighbours in A and 3 in B", "method": "Plane-wave PAW DFT at 0 K, with no applied field and no zero-point energy, in our DFT code, whose builds are named with the runs below. The main method is r²SCAN+rVV10, on whose forces the structures were relaxed. The periodic cell has 168 sites and two walls, and is 34 Å long. Its vectors are held at the clean cell's, midway through a step. The defect repeats every 7.2 Å along the wall, one to 52 Å², and every energy is for that area. A uniform background balances its charge, with no correction. Its images make a charged sheet, whose field can attract a wall that is more polarisable than a domain. One wall was put at 4 places, 4.9 Å apart. At each, the defect began on its own site, wherever the switching had carried that, and its diffusion wasn't searched. Deep in a domain the defect lies 12.3 Å or more from either wall. Each time DFT relaxed it, the learned potential PET-MAD then relaxed 11 shaken copies, and DFT tried the lowest other forms that it found, and those from the wall's other places, if any. PET-MAD also relaxed up to 12 starts each time with one nearby oxygen moved by about 1 Å. DFT tried up to three low forms from those, and any like forms from the other places, short of a hop, which lowered none of the structures. Switching carries the defect along, and a wall that leaves it behind wasn't calculated. A wall's stated distance leaves out any slide or lean of under a fifth of a step. At its lowest place, the host's moves and any empty site count from a clean cell whose wall lies only about there, which can shift them by 0.1 Å or more. A climbing elastic band joins each place to the next. It began on the clean wall's path, and on another too where PET-MAD found a lower one from other orders of the moving rows. The values in r²SCAN, PBEsol, LDA and HSE06 are single points on the main method's structures, stretched to each one's own lattice, which tend to agree better than separate relaxations would. Our DFT code's energies are on a shifted 2×2×1 k-mesh, at a cutoff of 540 eV (510 in HSE06). Its search for lower electronic states was on for each of those points, which were closed shells, without spin.", "numerical_checks": "For 55 cases in AlN, GaN and ZnO, a cell of 1.5 or 2 times the area, with longer columns, changed 54 bindings by 0.012 eV on average (7% of their mean size, and 0.15 eV at most, though some under 0.04 eV rose by half or more), and one by 0.22 eV, or 46% (GaN's N vacancy with a charge of +3, which took another form in the wider cell). But the barrier through the defect, less the clean wall's, fell in 46 of the 47 that have one, on average by about 100% of its mean size, and in nine enough to change its sign. For three defects in PbTiO₃, at 2.25 times the area, those two changes were 27% and 87%. For six at HfO₂'s Pbca wall, at twice the area, they were 7% and 104%, and for a charged vacancy the second changed sign. At another of HfO₂'s (010) walls three bindings fell by 8 to 38%, most for a charged vacancy that had held the wall partway through a step. So barriers, and such bindings, hold only for the cell that is named. Other walls of fluorites, and the niobates, hadn't been compared so. In 16 cases VASP's bindings on the same structures differed by 4% on average. Three times as many shaken copies changed none of 15 defects in AlN, HfO₂ and PbTiO₃ by over 1 meV, but shakes can miss a lower form altogether. Only fluorites can have had such starts, and the method says if they did. ", "series": ["The 180° wall on (010), with the tetragonal pattern reversed and the polar layers in register, which is locally Pbca, moving so that the threefold oxygens pass through the cations' plane, into the next tetrahedron along c, in HfO₂, a bulk crystal strained across its polar axis, by −2% in both directions, with c relaxed, as in a film, with a defect at (0.25, 0.75, 0.25) of the non-polar parent's cell, in a supercell of 168 sites, changing the defect", "The 180° wall on (010), with the tetragonal pattern reversed and the polar layers in register, which is locally Pbca, moving so that the threefold oxygens pass through the cations' plane, into the next tetrahedron along c, in HfO₂, with N in place of O, with a charge of −1, at (0.25, 0.75, 0.25) of the non-polar parent's cell, changing the biaxial strain"], "lab_check": "No measured wall energy, barrier or binding energy was found for HfO₂ or ZrO₂, so these values are unchecked. Of the first twelve 180° walls calculated in Hf₀.₅Zr₀.₅O₂, the main method's lowest is the one that is locally Pbca, which is the one that has been imaged (PMC8814215). That is a weak test, since earlier calculations agree. A preprint's line scans find more La at two of HfO₂'s walls than in the domains (arXiv:2603.15041), and our mark, set beforehand, was that La paired with a vacancy binds by over 0.05 eV at more than half of the walls. It does so at four of the six that were calculated, one of them by only 0.07 eV, and the other two give no binding, since the vacancy hops. That too is weak, as it tests only a sign, and our rule for telling a hop was settled after those runs.", "frame": "The wall lies in the xy plane, with the domain A above it and B below, and a step moves it upwards, so that B grows. From the non-polar parent, A's cations are shifted against its anions towards +x, and B's towards −x, and at a 90° wall both towards +z as well. A row is a line of atoms along x.", "meanings": "The binding energy is how far the lowest of the wall's places lies below the defect deep in the domain that it prefers. It's about zero or negative for a defect that repels the wall. It's counted from the named site, and another may be far lower even in a domain. The highest climb is the largest rise from any place to a later one as the wall passes, where steps beyond those calculated are taken to have the clean barrier.", "binding_energy_eV": {"r²SCAN+rVV10": 0.034, "r²SCAN": 0.037, "PBEsol": 0.034, "LDA": 0.033, "HSE06": 0.043}, "energy_deep_in_B_less_that_deep_in_A_eV": {"r²SCAN+rVV10": 0.0, "r²SCAN": 0.001, "PBEsol": 0.001, "LDA": 0.0, "HSE06": 0.002}, "clean_wall's_barrier_eV": {"r²SCAN+rVV10": 0.739, "r²SCAN": 0.758, "PBEsol": 0.724, "LDA": 0.775, "HSE06": 0.831}, "barrier_of_the_step_through_the_defect_upwards_and_downwards_eV": {"r²SCAN+rVV10": [0.727, 0.758], "r²SCAN": [0.757, 0.793], "PBEsol": [0.716, 0.747], "LDA": [0.752, 0.781], "HSE06": [0.824, 0.865]}, "highest_climb_to_pass_the_defect_upwards_and_downwards_eV": {"r²SCAN+rVV10": [0.773, 0.802], "r²SCAN": [0.797, 0.829], "PBEsol": [0.759, 0.789], "LDA": [0.807, 0.836], "HSE06": [0.876, 0.911]}, "agreement": "The methods agree on the sign of the defect's binding energy to the wall, and span 23% of the largest value. Every method puts the barrier of the step through the defect, as the mean of its two directions, less the clean wall's within 0.02 of zero. The methods agree on the sign of the highest climb to pass the defect, in the harder direction, less the clean wall's barrier, and span 24% of the largest value.", "as_the_wall_passes": {"states": ["defect deep in A", "wall 7.4 Å below the defect", "top of band 1", "wall 2.5 Å below the defect", "top of band 2", "wall 2.4 Å above the defect", "top of band 3", "wall 7.4 Å above the defect", "defect deep in B"], "energies_eV": {"r²SCAN+rVV10": [0.0, 0.001, 0.768, -0.003, 0.724, -0.034, 0.733, -0.005, 0.0], "r²SCAN": [0.0, 0.002, 0.792, -0.001, 0.756, -0.037, 0.752, -0.006, 0.001], "PBEsol": [0.0, 0.002, 0.755, -0.003, 0.713, -0.034, 0.719, -0.005, 0.001], "LDA": [0.0, 0.001, 0.803, -0.004, 0.748, -0.033, 0.768, -0.004, 0.0], "HSE06": [0.0, 0.004, 0.868, -0.002, 0.822, -0.043, 0.821, -0.008, 0.002]}}, "in_r²SCAN+rVV10": {"clean_wall_energy_mJ_per_m2": -79, "single_domain": {"lattice_Å": {"a": 5.127, "b": 4.917, "c": 5.111}, "tensile_stress_GPa": {"a": -11.0, "b": -10.3, "c": 0.0}, "change_of_polarisation_as_the_wall_passes_by_Berry_phases_µC_per_cm2": 133.8}, "deep_in_A": {"N in place of O": {"distances_to_the_nearest_counter_ions_Å": [1.97, 2.03, 2.09, 3.26], "Bader_charge": -1.7}, "furthest_move_of_a_host_atom": "O, by 0.09 Å"}, "deep_in_B": {"N in place of O": {"distances_to_the_nearest_counter_ions_Å": [1.97, 2.03, 2.09, 3.26], "Bader_charge": -1.7}, "furthest_move_of_a_host_atom": "O, by 0.09 Å"}, "at_the_lowest_of_the_wall's_places": {"N in place of O": {"distances_to_the_nearest_counter_ions_Å": [1.98, 2.03, 2.1, 3.26], "Bader_charge": -1.7}, "furthest_move_of_a_host_atom": "O, by 0.08 Å"}}, "from_the_last_filled_level_to_the_first_empty_one_on_the_k-mesh_deep_in_A_deep_in_B_and_at_the_lowest_place_eV": {"about": "The charged sheet bends the bands across this cell, which can narrow these by 1 eV or more, and in a squat cell its images can widen them. So they're neither the crystal's gap nor a lone defect's level.", "r²SCAN+rVV10": [3.48, 3.48, 3.53], "HSE06": [4.36, 4.36, 4.41], "with_the_walls_and_no_defect": {"r²SCAN+rVV10": 5.1, "HSE06": 6.25}}, "structure_in_r²SCAN+rVV10": {"about": "The atoms within 3.9 Å of the defect at the lowest of the wall's places, in Å from it.", "atoms": ["N 0.000 0.000 0.000", "Hf 0.651 0.783 -1.695", "Hf 0.636 -1.717 0.874", "Hf -1.870 0.419 0.857", "O -0.660 -0.738 2.340", "O 0.007 -2.595 -0.846", "O 0.015 2.598 -0.858", "O -0.681 1.985 1.798", "O -0.629 -0.713 -2.696", "O 2.598 -1.327 -0.008", "O -2.605 -1.317 -0.042", "O -2.573 1.267 -0.835", "O 2.600 1.254 -0.852", "O 1.913 -0.594 2.285", "O 1.874 1.851 1.777", "Hf 0.570 0.799 3.109", "Hf -1.883 -2.106 -1.744", "Hf 3.183 0.448 0.891", "O 1.930 -0.618 -2.658", "Hf 0.629 3.372 0.892", "O -0.688 -3.155 1.768", "O -0.628 1.859 -3.124"]}, "run_times": ["r²SCAN+rVV10 relaxation of the unit cell in our DFT code, with starts or steps proposed by the learned potential PET-MAD, and its Berry phases, 2 runs (12 atoms): 73 to 84 s each on 8 vCPUs (AMD EPYC).", "r²SCAN+rVV10 relaxations and elastic bands of a clean wall in our DFT code, with starts or steps proposed by the learned potential PET-MAD and a rough term for long-range fields (84 atoms): 1,574 s on 16 vCPUs (Intel Xeon).", "r²SCAN+rVV10 single points in our DFT code, with a search for lower electronic states, 3 runs (84 to 168 atoms): 430 to 1,364 s each on 16 vCPUs (AMD EPYC, Intel Xeon).", "r²SCAN+rVV10 relaxations and elastic bands of the clean wall in the defect's cell, in our DFT code, with starts or steps proposed by the learned potential PET-MAD (168 atoms): 6,698 s on 16 vCPUs (Intel Xeon).", "r²SCAN+rVV10 relaxations of the defect with the wall at one place, in our DFT code, with starts or steps proposed by the learned potential PET-MAD, 6 runs (168 atoms): 157 to 583 s each on 16 vCPUs (AMD EPYC, Intel Xeon).", "r²SCAN+rVV10 relaxations in our DFT code, where the defect's forms at the wall's places differed, from each other's: 9 s on 16 vCPUs (AMD EPYC).", "a search by the learned potential PET-MAD for forms of the defect with one anion moved far, and r²SCAN+rVV10 relaxations in our DFT code of any low ones, 6 runs: 141 to 209 s each on 16 vCPUs (AMD EPYC, Intel Xeon).", "r²SCAN+rVV10 elastic bands of one step of the wall, in our DFT code, with starts or steps proposed by the learned potential PET-MAD, 3 runs (168 atoms): 1,002 to 1,594 s each on 16 vCPUs (AMD EPYC).", "r²SCAN relaxation of the unit cell in our DFT code, with starts or steps proposed by the learned potential PET-MAD, and its Berry phases, 2 runs (12 atoms): 61 to 83 s each on 8 vCPUs (AMD EPYC).", "r²SCAN single points in our DFT code, with a search for lower electronic states, 2 runs (168 atoms): 668 to 1,480 s each on 16 vCPUs (AMD EPYC).", "PBEsol relaxation of the unit cell in our DFT code, with starts or steps proposed by the learned potential PET-MAD, and its Berry phases, 2 runs (12 atoms): 63 to 74 s each on 8 vCPUs (AMD EPYC).", "PBEsol single points in our DFT code, with a search for lower electronic states, 2 runs (168 atoms): 288 to 416 s each on 16 vCPUs (AMD EPYC, Intel Xeon).", "LDA relaxation of the unit cell in our DFT code, with starts or steps proposed by the learned potential PET-MAD, and its Berry phases, 2 runs (12 atoms): 55 to 128 s each on 8 vCPUs (AMD EPYC).", "LDA single points in our DFT code, with a search for lower electronic states, 2 runs (168 atoms): 174 to 1,295 s each on 16 vCPUs (AMD EPYC, Intel Xeon).", "HSE06 relaxation of the unit cell in our DFT code, with starts or steps proposed by the learned potential PET-MAD, 2 runs (12 atoms): 63 to 91 s each on 8 vCPUs (AMD EPYC, Intel Xeon).", "HSE06 single points in our DFT code, with a search for lower electronic states (168 atoms): 5,855 s on 16 vCPUs (AMD EPYC).", "HSE06 single points in our DFT code, with a search for lower electronic states (168 atoms): 210 s on one H100."]}